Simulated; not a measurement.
{"formula": "Rb3VO3S", "space_group": "R3c", "property": "effective masses", "method": {"name": "r²SCAN+rVV10 without spin–orbit coupling or phonons, as the bare bands' conductivity masses, averaged over each edge's carriers at 300 K", "program": "The DFT code and BoltzTraP2 26.3.1"}, "notes": ["A carrier's mass is the harmonic mean over directions.", "The distance to the next band is the least at one k-point, among the states within 0.1 eV of the edge.", "The remaining notes are on the crystal's structure and ground state.", "In a chromate or an alkali metal's vanadate, the gap in r²SCAN+rVV10 can be too wide, as four were by 15 to 23% in our tests."], "caution": "Some of these results are doubtful; see the notes after them.", "values": {"electron_mass_mₑ": 7.4, "electron_masses_by_direction_mₑ": {"in the ab plane": 6.7, "along c": 9.6}, "electron_density_of_states_mass_mₑ": 9.7, "effective_density_of_conduction_states_at_300_K_per_cm3": 7.6e+20, "conduction_bottom_at": "Γ", "distance_to_the_next_conduction_band_eV": 0.0, "hole_mass_mₑ": 21, "hole_masses_by_direction_mₑ": {"in the ab plane": 17, "along c": 38}, "hole_density_of_states_mass_mₑ": 21, "effective_density_of_valence_states_at_300_K_per_cm3": 2.5e+21, "valence_top_at": "Γ", "distance_to_the_next_valence_band_eV": 0.0}, "structure": {"cell": {"a": 9.67, "c": 14.05}, "sites": [["Rb", "18b", 0.0011, 0.3037, 0], ["V", "6a", 0, 0, 0.2159], ["O", "18b", 0.1708, 0.0108, 0.1777], ["S", "6a", 0, 0, 0.3763]], "relaxed_in": "r²SCAN+rVV10", "starting_structure": "a calculated one, made by putting other elements into a structure from the Materials Project or the Crystallography Open Database and relaxing it with the learned potential PET-OMat"}, "ground_state": {"method": "r²SCAN+rVV10", "program": "dft", "energy_above_hull_meV_per_atom": 22, "magnetic_order": "none"}, "notes_on_the_results": {"notes": ["Two bands meet at the conduction bottom, to within 5 meV.", "Two bands meet at the valence top, to within 5 meV.", "The remaining notes are on the crystal's structure and ground state.", "The crystal lies 22 meV per atom above another structure of this formula, one built by analogy with a form of K₃VO₃S, in space group P2_1/m."], "on_the_method": {"known_error": "We have no test on bands as narrow as its electrons' and holes', whose masses depend strongly on the functional, and whose real carriers often hop as small polarons."}}, "run_times": {"this_property": ["r²SCAN+rVV10 single point with band energies, 4 runs (16 atoms, 32 k-points): from 12 s (bands at 26 k-points) to 56 s (bands at 320 k-points) on 16 vCPUs (Intel Xeon), summing to 2.2 min.", "r²SCAN+rVV10 single point with band energies (16 atoms, 32 k-points, bands at 1 k-point): 15 s on 4 vCPUs (Intel Xeon).", "BoltzTraP2, band interpolation and Boltzmann transport (16 atoms, 8 bands, 102 irreducible k-points): 3 s on 4 vCPUs (AMD EPYC).", "Together these used 37 vCPU-minutes."]}}